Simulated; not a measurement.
{"subject": "Segregation of Cl in place of Al to the coincidence interface of RuAl(110) with Si-terminated 3C-SiC(111)", "series": ["Guests in place of Al at the coincidence interface of RuAl(110) with Si-terminated 3C-SiC(111), in which the guest changes", "Cl in place of Al at the interfaces of RuAl (CsCl type), in which the other material or the faces that meet changes"], "method": "Plane-wave PAW r²SCAN, at a cutoff of 450 eV, with no spin–orbit coupling, zero-point energy or entropy. The periodic cell has 316 sites and one guest for every 1.64 nm² of the interface, 12.3 Å from its images. Its size is fixed, and its second interface, whose atoms are held, is 12.6 Å away across the RuAl. The learned potential PET-MAD proposed forms at the interface from 101 starts. r²SCAN relaxed 7 of those forms, mostly the likeliest to be lowest. The perfect crystal, in a cell of 128 sites, was searched likewise. Throughout, the perfect crystal included, the guest replaces one Al atom. It may prefer another sort of site, which isn't compared here. A guest beside a vacancy wasn't tried, and a large one may lie lower there. Nor was it tried on the sites of the SiC or inside that, where it may lie lower. Relaxations ran to 0.015 eV/Å, looser than the program's default, on 3 k-points with a Gaussian smearing of 0.25 eV. Each energy is a single point on 15 k-points, at a smearing of 0.15 eV, with a search for lower electronic states, extrapolated to no smearing. In those the program solves a few k-points and interpolates to the rest, which isn't its default, and the search's trials take a coarser mesh. The other cells' meshes are about as dense. The other methods are such single points on r²SCAN's lowest structures, scaled to their own volume of RuAl: PBEsol (390 eV, lengths × 0.9975) and RPBE (390 eV, lengths × 1.0131). Neighbours are an element's atoms up to 1.25 times as far as its nearest. A segregation energy is a form's energy less that of the guest's lowest form in the perfect crystal, so a negative one means that the interface binds it. Whether the guest would dissolve or precipitate isn't tested.", "known_errors": "In our tests on 6 cases at interfaces, twice the area moved the lowest segregation energy by 0.04 eV on average (8% of the mean size, and at most 0.11 eV), and the change in the work of separation by 0.07 eV on average (8% of the mean size, and at most 0.18 eV). Harder searches on other potentials found a form over 0.05 eV lower, in the bulk or at the interface, in none of 20 random cases, and on the faces in 4 of 20. None of those tests had a compound wire or SiO2. ", "lab_check": "Too few measurements could be compared to pass or fail our segregation energies at interfaces. Against the only one, a loosely measured enthalpy at Al's interface with Al₂O₃, r²SCAN bound the guest too weakly, by 57% of the measured size.", "clean_interface": {"method": "r²SCAN", "surface_cells_of_wire_and_partner": [13, 20], "angle_between_their_shortest_lattice_vectors_deg": 16.1, "wire_strain_percent": 0, "partner_principal_strains_percent": [0.8, -1.3], "wire_thickness_A": 12.6, "partner_thickness_A": 10.4, "wire_atoms_in_a_full_layer": 26, "wire_atoms_added_at_the_interface": 0, "wires_outer_layers": [{"atoms": 26, "spacing_from_the_partners_first_layer_A": 2.27}], "pairs_across_the_interface": {"Al-C": {"shortest_A": 3.01}, "Al-Si": {"shortest_A": 2.57, "within_2.78_A": {"pairs_per_nm2": 5.5, "mean_A": 2.66}}, "Ru-C": {"shortest_A": 2.39, "within_2.66_A": {"pairs_per_nm2": 2.4, "mean_A": 2.45}}, "Ru-Si": {"shortest_A": 2.36, "within_3.08_A": {"pairs_per_nm2": 14.7, "mean_A": 2.55}}}, "work_of_separation_J_m2": 3.78, "work_of_parting_one_layer_within_the_wire_J_m2": 4.19, "found_by": "learned potentials' searches over translations and the number of the wire's formula units, with the lowest forms relaxed in r²SCAN. The orientation and termination were chosen, and the interface was kept sharp."}, "doubts": ["Some of these results are doubtful; see the notes after them."], "in_the_perfect_crystal": [{"form": "in place of Al", "r²SCAN": {"site_without_the_guest": {"neighbours": "8 Ru at a mean 2.58 Å and 6 Al at a mean 2.98 Å", "Voronoi_volume_A3": 13.3}, "guest_to_neighbours_A": {"Ru": [2.41, 2.42, 2.42, 2.42, 2.57, 2.59, 2.59, 2.61], "Al": [3.09, 3.1, 3.1, 3.11, 3.11, 3.11]}, "guest_Voronoi_volume_A3": 12.6, "largest_move_of_the_host_A": 0.17, "guest_Bader_charge_e": -0.54, "guest_Hirshfeld_moment_muB": 0.0}, "PBEsol": {"guest_Hirshfeld_moment_muB": 0.0}, "RPBE": {"guest_Hirshfeld_moment_muB": 0.0}}], "at_the_interface": [{"form": "in place of Al, 0.6 Å from the plane", "such_places_per_nm2": 0.61, "r²SCAN": {"site_without_the_guest": {"neighbours": "6 Ru at a mean 2.52 Å, 1 Si at a mean 2.57 Å and 4 Al at a mean 2.92 Å", "Voronoi_volume_A3": 13.6}, "guest_off_that_site_A": 0.76, "guest_to_neighbours_A": {"Si": [2.13], "Ru": [2.44, 2.46, 2.61, 2.63, 3.02]}, "guest_Voronoi_volume_A3": 15.1, "largest_move_of_the_host_A": 0.31, "guest_Bader_charge_e": -0.77, "guest_Hirshfeld_moment_muB": 0.0, "segregation_energy_eV": -2.51}, "PBEsol": {"guest_Hirshfeld_moment_muB": 0.0}, "RPBE": {"guest_Hirshfeld_moment_muB": 0.0}}, {"form": "in place of Al, 0.6 Å from the plane", "such_places_per_nm2": 0.61, "r²SCAN": {"site_without_the_guest": {"neighbours": "6 Ru at a mean 2.55 Å, 3 Si at a mean 3.08 Å, 4 Al at a mean 2.94 Å and 3 C at a mean 3.65 Å", "Voronoi_volume_A3": 14.1}, "guest_off_that_site_A": 0.94, "guest_to_neighbours_A": {"Si": [2.14], "Ru": [2.34, 2.43, 2.63, 2.84, 2.92], "Al": [2.78, 3.45], "C": [2.95, 3.02, 3.23]}, "guest_Voronoi_volume_A3": 14.8, "largest_move_of_the_host_A": 0.38, "guest_Bader_charge_e": -0.79, "guest_Hirshfeld_moment_muB": 0.0, "segregation_energy_eV": -1.68}}, {"form": "in place of Al, 0.7 Å from the plane", "such_places_per_nm2": 0.61, "r²SCAN": {"site_without_the_guest": {"neighbours": "6 Ru at a mean 2.56 Å, 1 Si at a mean 2.63 Å, 4 Al at a mean 2.90 Å and 3 C at a mean 3.65 Å", "Voronoi_volume_A3": 14.1}, "guest_off_that_site_A": 0.73, "guest_to_neighbours_A": {"Si": [2.16], "Ru": [2.49, 2.49, 2.57, 2.62, 3.05], "C": [2.91, 3.08, 3.31], "Al": [2.94, 3.17, 3.42, 3.53]}, "guest_Voronoi_volume_A3": 14.9, "largest_move_of_the_host_A": 0.54, "guest_Bader_charge_e": -0.76, "guest_Hirshfeld_moment_muB": 0.0, "segregation_energy_eV": -1.63}}, {"form": "in place of Al, 1.2 Å from the plane", "such_places_per_nm2": 0.61, "r²SCAN": {"site_without_the_guest": {"neighbours": "6 Ru at a mean 2.58 Å, 3 Si at a mean 3.04 Å, 4 Al at a mean 2.96 Å and 2 C at a mean 3.54 Å", "Voronoi_volume_A3": 14.3}, "guest_off_that_site_A": 0.37, "guest_to_neighbours_A": {"Ru": [2.31, 2.32, 2.33, 2.37], "Al": [2.76, 3.09, 3.11, 3.17], "Si": [2.79, 3.28]}, "guest_Voronoi_volume_A3": 14.6, "largest_move_of_the_host_A": 0.33, "guest_Bader_charge_e": -0.58, "guest_Hirshfeld_moment_muB": 0.0, "segregation_energy_eV": -1.51}}, {"form": "in place of Al, 1.2 Å from the plane", "such_places_per_nm2": 0.61, "r²SCAN": {"site_without_the_guest": {"neighbours": "6 Ru at a mean 2.59 Å, 3 Si at a mean 3.01 Å, 4 Al at a mean 2.97 Å and 1 C at a mean 3.07 Å", "Voronoi_volume_A3": 14.4}, "guest_off_that_site_A": 0.34, "guest_to_neighbours_A": {"Ru": [2.28, 2.3, 2.32, 2.33], "Al": [2.71, 3.08, 3.13, 3.15], "Si": [2.9, 3.26, 3.29]}, "guest_Voronoi_volume_A3": 14.2, "largest_move_of_the_host_A": 0.27, "guest_Bader_charge_e": -0.57, "guest_Hirshfeld_moment_muB": 0.0, "segregation_energy_eV": -1.45}}, {"form": "in place of Al, 0.6 Å from the plane (the roomiest site)", "such_places_per_nm2": 0.61, "r²SCAN": {"site_without_the_guest": {"neighbours": "6 Ru at a mean 2.61 Å, 2 Si at a mean 2.88 Å, 4 Al at a mean 2.89 Å and 3 C at a mean 3.65 Å", "Voronoi_volume_A3": 14.5}, "guest_off_that_site_A": 1.0, "guest_to_neighbours_A": {"Si": [2.08], "Ru": [2.31, 2.33]}, "guest_Voronoi_volume_A3": 16.1, "largest_move_of_the_host_A": 0.41, "guest_Bader_charge_e": -0.77, "guest_Hirshfeld_moment_muB": 0.0, "segregation_energy_eV": -1.32}}, {"form": "in place of Al, 3.4 Å from the plane (the tightest site)", "such_places_per_nm2": 0.61, "r²SCAN": {"site_without_the_guest": {"neighbours": "8 Ru at a mean 2.57 Å and 6 Al at a mean 2.97 Å", "Voronoi_volume_A3": 13.1}, "guest_off_that_site_A": 0.37, "guest_to_neighbours_A": {"Ru": [2.29, 2.31, 2.33, 2.36, 2.59, 2.84, 2.85], "Al": [2.75, 3.06, 3.09, 3.11, 3.13, 3.39]}, "guest_Voronoi_volume_A3": 12.8, "largest_move_of_the_host_A": 0.17, "guest_Bader_charge_e": -0.55, "guest_Hirshfeld_moment_muB": 0.0, "segregation_energy_eV": -0.2}}], "lowest_form": {"segregation_energy_eV": {"r²SCAN": -2.51, "PBEsol": -2.1, "RPBE": -2.33}, "agreement": "The methods agree on the sign. In r²SCAN, PBEsol and RPBE the interface binds the guest. They span 0.41 eV, or 16% of the largest."}, "cohesion": {"method": "The cell is parted between its two materials by 13 Å of vacuum, with a dipole correction, and relaxed. The change in the work of separation is the guest's energy on the faces less that in its lowest form at the interface (Rice and Wang's measure), so a positive one strengthens it and a negative one embrittles it. This is ideal brittle parting, with no plasticity, and it matters only as far as the guest gathers there. r²SCAN relaxed 2 of the potential's forms on the faces. The two materials stay joined at the cell's second interface.", "lab_check": "This sort missed its lab check, of the sign of a guest's effect on adhesion. With the guest in the lowest form that counted on either face, r²SCAN (in some cases r²SCAN+rVV10) had the right sign in 12 of 13 cases where it lowers a measured adhesion, and in 6 of 11 where it raises one (3 of 11 before we found values on oxides' faces unsound, and stopped counting them). With the guest kept on the wire's face those were 9 of 13 and 9 of 11. Most of the measurements are loose, and a bare face can be far more reactive than a real one.", "doubts": ["Some of these results are doubtful; see the notes after them."], "with_the_guest_on_the_face_of_the_wire": {"form": "1.6 Å beyond the outermost plane of the face of RuAl, with one Al site left empty 1.9 Å away", "r²SCAN": {"site_without_the_guest": {"neighbours": "6 Ru at a mean 2.58 Å and 4 Al at a mean 2.97 Å"}, "guest_off_that_site_A": 1.94, "guest_to_neighbours_A": {"Ru": [2.38, 2.38]}, "largest_move_of_the_host_A": 0.2, "guest_Bader_charge_e": -0.52, "guest_Hirshfeld_moment_muB": 0.06, "change_in_work_function_eV": 0.04, "segregation_energy_eV": -3.78}, "PBEsol": {"guest_Hirshfeld_moment_muB": 0.0}, "RPBE": {"guest_Hirshfeld_moment_muB": 0.02}, "change_in_work_of_separation_eV_per_guest": {"r²SCAN": -1.27, "PBEsol": -0.95, "RPBE": -1.31}, "at_this_coverage": {"r²SCAN": {"J_m2": -0.12, "percent_of_the_clean_work": -3.3}}, "agreement": "The methods agree on the sign. In r²SCAN, PBEsol and RPBE it lowers the work of this parting, which isn't the easiest. They span 0.36 eV, or 27% of the largest."}, "with_the_guest_on_the_face_of_the_other_material": {"form": "2.0 Å beyond the outermost plane of the face of SiC, with one Al site left empty on the other face", "r²SCAN": {"site_without_the_guest": {"neighbours": "6 Ru at a mean 2.58 Å and 4 Al at a mean 2.97 Å"}, "guest_to_neighbours_A": {"Si": [2.08]}, "largest_move_of_the_host_A": 0.22, "guest_Bader_charge_e": -0.8, "guest_Hirshfeld_moment_muB": 0.09, "change_in_work_function_eV": 0.06, "segregation_energy_eV": -4.58}, "PBEsol": {"guest_Hirshfeld_moment_muB": 0.1}, "RPBE": {"guest_Hirshfeld_moment_muB": 0.08}, "change_in_work_of_separation_eV_per_guest": {"r²SCAN": -2.08, "PBEsol": -1.62, "RPBE": -2.16}, "at_this_coverage": {"r²SCAN": {"J_m2": -0.2, "percent_of_the_clean_work": -5.4}}, "agreement": "The methods agree on the sign. In r²SCAN, PBEsol and RPBE it lowers the work of separation of the interface. They span 0.54 eV, or 25% of the largest."}, "notes_on_the_results": {"doubts": ["In r²SCAN, PBEsol and RPBE, on the faces, the cell without the guest is magnetic, and the guest can change its moments."]}}, "structure": {"about": "The lowest form at the interface, relaxed in r²SCAN, in Å, from the guest outwards. The interface is normal to z.", "cell": [[-8.948, 8.436, 0.0], [-5.965, -12.655, 0.0], [-0.541, -0.177, 22.971]], "atoms": "Cl 0.00 0.00 0.00; Si -0.02 0.01 2.13; Ru -1.12 -2.10 -0.58; Ru -1.24 2.05 -0.55; Ru 1.55 -2.02 -0.55; Ru 1.44 2.13 -0.53; Al -2.88 0.08 -0.67; Ru -1.35 0.05 -2.70; C -1.79 0.40 2.44; C 0.50 -1.68 2.51; C 1.23 1.29 2.50; Ru 1.67 0.03 -2.69; Al 3.18 -0.03 -0.67; Si -0.80 -2.86 1.77; Si -2.19 2.10 1.69; Al 0.14 -2.08 -2.80; Al 0.18 2.14 -2.76; Si 2.24 -2.06 1.73; Si 0.79 2.96 1.73; Si 2.94 0.89 1.80; Si -3.06 -0.94 1.76; C -0.97 3.41 2.36; C 3.46 -0.80 2.44; Al -2.79 -2.06 -2.62; Al 0.11 -4.32 -0.58; C -2.50 -2.53 2.53; Al -2.82 2.17 -2.58; Al 0.22 4.36 -0.65; Al 3.12 2.13 -2.58; Al 3.15 -2.09 -2.61; Si -1.77 0.42 4.34; Ru -4.20 -2.10 -0.31; Si 0.50 -1.69 4.39; Si 1.25 1.28 4.38; Al 0.17 0.04 -4.78; Ru -4.25 2.38 -0.06; Ru 4.46 2.18 -0.03; Al -2.70 -4.13 -0.66; Ru -4.32 0.07 -2.65; Al -2.66 4.31 -0.65; Ru 4.67 -2.10 -0.48; Ru -1.30 -4.20 -2.69; Al 3.06 -4.11 -0.59; C -0.28 -4.57 2.44; Ru -1.30 4.25 -2.67; Al 3.00 4.21 -0.67; Ru 1.64 -4.21 -2.60; C -3.95 2.54 2.32; C -0.51 1.69 4.94; C 2.74 -3.76 2.43; C 2.01 4.23 2.43; C -1.24 -1.26 4.98; C 4.25 2.12 2.36; C 1.75 -0.42 4.99; Ru 1.64 4.26 -2.72; Ru 4.67 0.07 -2.62; C -4.75 -0.42 2.45; Ru -1.35 -2.08 -4.79; Ru -1.35 2.16 -4.76; Ru 1.68 -2.09 -4.76; Si 1.44 -4.96 1.85; Ru 1.68 2.16 -4.76; Al -2.81 0.04 -4.77; Si -0.99 3.38 4.28; Si -3.77 -3.71 1.81; Si 5.16 -1.30 1.74; Si 3.47 -0.83 4.32; Si -2.49 -2.53 4.37; Si -1.47 5.17 1.77; Si 3.75 3.85 1.83; Al 3.15 0.03 -4.73; Si -5.24 1.25 1.82; Al -5.70 0.02 -0.63; C 2.52 2.53 4.95; C 1.01 -3.38 4.98; C -3.50 0.84 4.94; Al 6.12 0.02 -0.56; Si -1.51 -5.84 1.73; Si -0.26 -4.60 4.33; Si -5.83 -1.78 1.68; Al 0.17 -4.19 -4.78; Si 2.74 -3.77 4.32; Si -3.97 2.52 4.28; Si 2.00 4.23 4.32; Si 1.49 5.93 1.78; Si 4.25 2.10 4.31; Al 0.17 4.27 -4.80; Si -4.74 -0.43 4.32; Si -4.47 4.28 1.77; Si 6.03 1.64 1.76; Ru -1.43 -6.32 -0.59; Ru -4.30 -4.14 -2.65; Ru -1.27 6.41 -0.39; Ru -4.31 4.23 -2.59; Al -5.79 -2.05 -2.53; Ru 1.72 6.40 -0.55; Ru 1.68 -6.48 0.00; Ru -4.32 -2.04 -4.71; Ru -4.31 2.14 -4.70; C -3.23 -5.43 2.43; C -2.73 3.78 4.92; Ru 4.60 4.22 -2.66; C 0.27 4.61 4.97; C -0.20 6.30 2.56; C -3.22 5.48 2.47; C -1.98 -4.22 4.99; C 3.98 -2.52 4.95; Al 0.17 -6.32 -2.61; C -4.24 -2.12 4.95; C 4.73 0.42 4.95; Ru 4.65 -2.06 -4.68; Al 0.16 6.41 -2.61; Ru 4.63 2.15 -4.70; Al -2.82 -4.18 -4.77; C -5.51 -3.44 2.46; Ru -1.31 0.05 -6.86; Al -2.84 4.27 -4.73; Al 6.13 2.17 -2.56; Si -0.50 1.68 6.84; Al 3.16 -4.19 -4.72; Ru 1.68 0.04 -6.86; Si -1.23 -1.26 6.86; Si 1.76 -0.42 6.87; Al 3.15 4.27 -4.79; Al 0.17 -2.07 -6.85; Al 0.17 2.16 -6.85; C 1.98 -6.70 2.37; Al -2.78 6.38 -2.57; Al -2.83 -6.28 -2.73; Al 3.15 -6.27 -2.51; C 0.02 0.00 7.46; Al -5.82 0.05 -4.75; Ru -7.39 -1.98 -0.21; Si -3.23 -5.46 4.32; Si -0.23 6.32 4.38; Si -3.23 5.48 4.33; Si -3.48 0.82 6.84; Si 2.51 2.52 6.85; Si 1.01 -3.38 6.86; Al -2.84 -2.05 -6.88; Al -2.84 2.15 -6.86; Al 6.14 0.05 -4.74; Si -5.48 -3.41 4.33; Al 3.17 -2.08 -6.82; Al 3.14 2.16 -6.84; C -0.98 -7.55 2.44; Ru -1.32 -6.29 -4.76; C 0.25 -6.31 4.94; Ru 1.67 -6.28 -4.69; Ru -1.32 6.38 -4.70; C 3.24 -5.49 4.91; C -2.24 2.09 7.45; C 0.77 2.92 7.48; C 3.25 5.49 4.95; C -0.72 -2.95 7.48; C -2.97 -0.87 7.47; C 5.50 3.36 4.89; C 2.26 -2.13 7.48; Ru -4.33 0.05 -6.85; C -6.48 0.00 4.91; Si -0.79 7.89 1.79; C 3.02 0.84 7.50; Ru 1.64 6.38 -4.76; Ru -1.32 -4.17 -6.89; Ru -1.34 4.26 -6.85; Si 0.72 -7.96 1.80; Ru 1.66 -4.18 -6.86; Si 1.97 -6.73 4.31; Ru 4.61 0.04 -6.82; Si -2.73 3.78 6.82; Ru 1.66 4.28 -6.88; Si 0.27 4.62 6.86; Si -1.98 -4.22 6.86; Si -4.22 -2.13 6.84; Si 3.99 -2.53 6.84; Si 4.74 0.40 6.85; Al 0.06 -8.40 -0.69; Al 0.16 8.53 -0.62; C -1.98 6.73 4.97; Si -0.99 -7.58 4.32; Ru -7.29 -2.05 -4.70; Ru 1.67 -8.38 -2.58; Al 0.22 0.05 -8.94; Ru -1.33 8.55 -2.60; C -2.51 8.39 2.43; Ru -4.30 -4.15 -6.87; C -1.48 5.03 7.47; C 1.01 7.58 4.99; Ru -4.31 4.25 -6.85; C 3.77 3.78 7.45; C -5.21 1.24 7.44; C -3.71 -3.81 7.48; C 1.51 -5.08 7.49; Al -5.80 -2.05 -6.84; C 5.25 -1.30 7.47; Al 0.18 -6.27 -6.85; Al -2.78 0.06 -8.86; Ru -1.32 2.16 -8.95; Ru -1.31 -2.06 -8.99; Si 0.26 -6.33 6.84; Ru 1.68 -2.09 -8.94; Si 3.25 5.48 6.84; Ru 4.65 4.27 -6.89; Si 3.24 -5.50 6.83; Si 0.01 0.01 9.35; Si 5.49 3.35 6.81; Ru 1.64 2.20 -8.96; Al 0.16 6.38 -6.85; Si -6.47 -0.02 6.81; Al 6.13 2.15 -6.81; Al 3.12 0.06 -8.99; C 1.53 5.89 7.47; Al 0.16 -8.39 -4.74; C -1.47 -5.92 7.47; C -4.47 4.20 7.44; C -5.96 -1.71 7.42; C 5.98 1.67 7.45; Al -2.81 -6.27 -6.87; Al 0.16 8.50 -4.74; Al -2.82 6.38 -6.81; Si -2.49 8.41 4.31; Si -1.97 6.73 6.85; Al 3.14 -6.29 -6.85; Si -2.25 2.09 9.34; Si -0.70 -2.93 9.37; Si 0.76 2.90 9.38; Si 2.25 -2.11 9.36; Si -2.96 -0.86 9.38; Si 3.02 0.81 9.41; Al 0.13 4.30 -8.94; Al 0.15 -4.17 -9.00; C 1.29 -9.69 2.29; C -1.73 0.41 9.93; C 1.29 1.21 10.00; C 0.53 -1.65 10.01; Ru -4.33 -2.01 -9.03; Ru -4.32 2.13 -9.01; Si 1.01 7.58 6.85; Ru 4.62 2.16 -8.92; Ru 4.63 -2.08 -8.94; Al -2.80 -4.16 -8.99; Al -2.82 4.26 -8.95; Al 3.17 -4.19 -8.96; Al 3.17 4.28 -9.02; C -0.98 3.30 9.99; C 3.53 -0.90 9.96; C -2.44 -2.60 9.99; Al -5.88 0.07 -8.89; Si 1.27 -9.72 4.26; Si -1.44 5.01 9.38; Al 6.06 0.05 -8.86; Si 3.76 3.79 9.34; Si -5.21 1.20 9.36; Si -3.72 -3.81 9.37; Si 1.53 -5.15 9.40; Si 5.27 -1.29 9.39; C -1.25 9.69 4.92; Ru 1.62 -8.39 -6.85; C -0.72 8.00 7.45; C 2.02 4.19 9.92; C 0.75 -8.03 7.43; Ru -1.32 8.50 -6.83; C -4.69 -0.47 9.94; C -0.24 -4.64 10.01; C -4.01 2.51 9.98; Ru -1.31 -6.27 -9.01; Ru 1.64 -6.25 -8.98; Ru -1.33 0.13 -11.00; C 2.72 -3.82 10.05; Ru -1.34 6.41 -8.96; Al 0.26 -1.99 -10.96; Ru 1.67 6.38 -8.99; Si -4.45 4.19 9.33; Si 1.51 5.88 9.36; Si -5.93 -1.69 9.31; C 4.30 2.11 10.09; Si -1.48 -5.94 9.36; Ru 1.60 0.09 -11.12; Al 0.14 2.21 -11.02; Si 6.02 1.65 9.35; Al -2.74 -2.07 -11.03; Al 3.19 -2.06 -10.93; Al -2.83 2.15 -11.03; Al 3.10 2.13 -10.96; Ru -4.27 -0.06 -10.93; C -0.21 6.30 9.91; C -3.19 5.40 10.04; C -5.44 -3.38 9.96; C -3.20 -5.50 10.04; Si -1.24 9.68 6.82; Ru -1.27 4.29 -11.06; Ru 7.62 2.13 -8.94; Ru 4.60 0.03 -11.07; Ru 1.62 -4.16 -11.20; Ru 1.71 4.30 -11.14; Ru -1.26 -4.12 -11.32; C 2.02 -6.86 9.97; Al 0.18 -8.39 -9.01; Al 0.21 8.49 -8.94; Si -0.71 8.00 9.35; Si 0.75 -8.08 9.33; Ru -4.33 -4.09 -11.08; C -0.96 -7.60 9.98; Al 6.09 2.17 -10.92; Al 0.14 -6.37 -11.02; Al -5.90 -2.16 -11.08; Al 0.17 6.43 -11.01; Ru 4.69 4.17 -11.18; Ru 4.65 -4.22 -11.21; Al -2.85 6.34 -10.94; Al 3.09 -6.27 -11.00; Al 3.19 6.41 -10.98; C -2.43 8.40 9.93; Ru -1.50 8.50 -10.94; C 1.29 -9.74 9.95; Ru 1.79 -8.42 -11.12"}, "notes_on_the_results": {"doubts": ["In r²SCAN, at the interface, the cell without the guest is magnetic, which may be an artefact."]}, "run_times": ["relaxations with the learned potential PET-MAD, which propose the guest's sites, 3 runs (128 to 316 atoms): 68 to 1,068 s each on 16 vCPUs (AMD EPYC, Intel Xeon).", "r²SCAN relaxation, 2 runs (128 atoms): 93 to 494 s each on 8 vCPUs (AMD EPYC).", "r²SCAN single point, with a search for lower electronic states, in the DFT code (128 atoms): 162 s on 16 vCPUs (AMD EPYC).", "r²SCAN single point, with a search for lower electronic states, in the DFT code, 4 runs (128 to 316 atoms): 29 to 324 s each on one H200.", "PBEsol stresses of the perfect crystal, for its lattice, in the DFT code (2 atoms): 5 s on 16 vCPUs (AMD EPYC).", "PBEsol single point, with a search for lower electronic states, in the DFT code, 5 runs (128 to 316 atoms): 21 to 46 s each on one H100.", "RPBE stresses of the perfect crystal, for its lattice, in the DFT code (2 atoms): 5 s on 16 vCPUs (AMD EPYC).", "RPBE single point, with a search for lower electronic states, in the DFT code, 3 runs (128 to 316 atoms): 20 to 41 s each on one H200.", "RPBE single point, with a search for lower electronic states, in the DFT code, 4 runs (128 to 316 atoms): 21 to 48 s each on one H100.", "r²SCAN relaxation, 3 runs (316 atoms): 16 to 52 s each on one H200.", "r²SCAN relaxation, 9 runs (316 atoms): 307 to 1,399 s each on 16 vCPUs (AMD EPYC, Intel Xeon).", "r²SCAN single point, with a search for lower electronic states, in the DFT code, 11 runs (316 atoms): 84 to 107 s each on one H100.", "PBEsol single point, with a search for lower electronic states, in the DFT code, 2 runs (316 atoms): 38 to 41 s each on one H200.", "r²SCAN relaxation, 5 runs (316 atoms): 49 to 87 s each on one H100."]}